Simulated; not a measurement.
{"material": "amorphous Si₉₃Ba₇ oxynitride with 40% N", "nominal_atomic_percent": {"Ba": 2.68, "N": 24.66, "O": 37.0, "Si": 35.65}, "how_its_cells_were_made": "The learned potential PET-MAD-S 1.6 cooled 6 melts of about 100 atoms (starting temperature 3900 to 4200 K) at 85 to 93 K/ps, with its pressure corrected to DFT's, to 45% of their starting temperature, and then to 300 K in a few ps. VASP, in r²SCAN+rVV10 without spin, then relaxed each glass's atoms and volume at 0 K. Springs kept the hot anions from pairing. So fast a quench leaves more disorder than a real glass has, and the composition may really crystallise or unmix.", "cell": "Number 3 of 6. One cell's values scatter about the glass's.", "atoms_in_the_cell": {"Ba": 3, "N": 26, "O": 38, "Si": 37}, "structure": {"method": "A learned potential's quench, last relaxed in r²SCAN+rVV10 by our DFT code.", "cubic_cell_side_angstrom": 11.236, "positions_angstrom": {"Ba": [[1.9, 8.62, 7.3], [4.93, 2.02, 3.54], [8.72, 2.66, 7.85]], "N": [[5.85, 1.18, 10.3], [8.29, 3.01, 10.47], [3.02, 10.4, 0.25], [11.23, 4.73, 2.46], [4.63, 0.63, 7.85], [6.25, 2.8, 6.47], [9.57, 8.37, 5.25], [1.04, 10.67, 9.26], [2.2, 4.38, 7.25], [5.26, 11.0, 2.16], [3.54, 7.72, 10.8], [10.91, 4.42, 10.82], [1.62, 5.84, 0.27], [6.65, 10.17, 8.65], [8.02, 7.82, 7.67], [0.24, 6.27, 5.84], [9.43, 10.0, 8.79], [1.2, 8.55, 4.56], [4.36, 3.01, 8.54], [9.01, 5.79, 0.93], [7.67, 10.04, 6.12], [0.24, 1.9, 3.13], [1.01, 6.37, 8.7], [7.98, 11.19, 10.87], [0.8, 0.76, 0.53], [1.86, 3.7, 4.38]], "O": [[3.62, 2.37, 5.97], [5.62, 6.24, 0.25], [10.56, 7.18, 10.5], [6.48, 5.08, 5.12], [3.83, 5.43, 9.48], [5.78, 7.11, 9.07], [10.69, 4.43, 7.3], [7.75, 9.85, 3.4], [4.62, 5.06, 6.91], [2.96, 1.33, 10.08], [1.76, 3.22, 1.26], [8.83, 5.82, 6.01], [8.34, 8.45, 10.92], [6.05, 5.88, 2.77], [10.51, 7.11, 3.18], [8.73, 1.83, 3.69], [8.62, 5.5, 3.51], [3.74, 6.65, 1.99], [3.9, 9.62, 8.96], [7.05, 5.18, 7.73], [2.88, 1.09, 2.2], [5.94, 8.33, 2.04], [5.44, 9.59, 4.34], [10.34, 3.86, 4.8], [10.53, 0.95, 7.58], [1.61, 8.07, 1.72], [6.91, 7.63, 5.31], [7.14, 1.78, 1.43], [5.54, 9.63, 10.93], [9.72, 0.33, 1.91], [2.99, 9.85, 2.98], [6.98, 3.56, 3.12], [9.91, 10.99, 4.53], [10.44, 9.87, 0.07], [9.27, 3.32, 1.62], [5.05, 9.2, 6.73], [8.2, 6.11, 9.77], [0.44, 10.14, 2.47]], "Si": [[5.08, 10.24, 7.98], [2.46, 3.49, 5.83], [7.42, 1.67, 11.05], [3.71, 4.51, 8.17], [10.83, 11.02, 8.57], [1.9, 0.15, 10.55], [10.25, 5.08, 5.85], [0.33, 3.58, 3.71], [9.04, 9.88, 10.52], [7.24, 6.58, 8.56], [6.25, 9.1, 5.62], [0.42, 5.98, 10.22], [2.58, 7.08, 0.91], [4.71, 6.6, 10.19], [9.02, 6.95, 10.92], [8.77, 9.85, 4.73], [7.09, 5.09, 3.66], [0.8, 4.5, 0.95], [5.34, 6.85, 1.76], [10.06, 0.92, 3.39], [1.57, 9.08, 3.02], [8.09, 2.61, 2.43], [11.08, 7.6, 4.67], [9.27, 4.09, 0.15], [1.41, 1.73, 1.82], [0.81, 5.43, 7.38], [3.97, 9.34, 10.6], [4.86, 2.15, 7.1], [4.41, 1.55, 9.41], [6.46, 10.78, 10.25], [8.02, 9.57, 7.81], [6.12, 4.48, 6.56], [10.98, 10.84, 1.21], [8.38, 7.39, 6.03], [3.62, 10.84, 1.85], [6.13, 9.75, 2.86], [9.85, 5.8, 2.47]]}}, "density": {"method": "The volume that VASP's r²SCAN+rVV10 gave after the learned potential's quench.", "known_error": "It was 4% from the measured density (root mean square) in 45 oxide glasses and dense films.", "g_per_cm3": 2.84}, "thermal_conductivity": {"method": "Calculated by the harmonic theory of Allen and Feldman, in r²SCAN+rVV10 without spin, by our plane-wave PAW DFT code. That relaxed the cell's atoms again at its volume, to 0.003 eV/Å, and found its force constants by perturbation theory, at 500 eV and Γ. They were interpolated to 4×4×4 wavevectors, with the long-ranged forces of the Born charges. A mode's diffusivity sums its couplings to the others by the heat flux, and we gave that sum's delta function a Gaussian's standard deviation of 1.5 meV, which is four spacings of the lower half of the modes. The modes have Bose–Einstein statistics, and the structure is frozen at every temperature. Anharmonicity, the long free paths of sound waves, any electrons' heat and a film's interfaces are left out.", "known_error": "It usually reads low, and it failed its check on films. For about 55 bulk oxide glasses at room temperature, it gave a median 0.8 of the measured value, and 0.65 to 1.1 for eight in ten. About a quarter of those were measured as diffusivities, which we multiplied by our own heat capacities. For 19 oxide and nitride films the median was 0.8 too, but that range was 0.5 to 1.6, and it predicted the changes between one laboratory's films no better than assuming none. In–Zn and In–Ga–Zn oxides read 0.45 to 0.75, and no oxide of Hf or Zr could be checked. Other temperatures are nearly unchecked, and the cold values can be much lower still, as Si₃N₄'s was at 100 K.", "at_300_k_w_per_m_k": 0.901, "along_x_y_and_z_at_300_k_w_per_m_k": [0.911, 0.884, 0.909], "by_temperature_w_per_m_k": {"100 K": 0.378, "150 K": 0.571, "200 K": 0.713, "250 K": 0.82, "300 K": 0.901, "400 K": 1.01, "500 K": 1.09, "600 K": 1.13}}, "dielectric_response": {"method": "Perturbation theory in r²SCAN+rVV10 by our DFT code, on a shifted 2×2×2 mesh, with the ions' part from the harmonic modes at Γ. One soft mode can dominate that part in a cell.", "known_error": "These weren't themselves checked against measurements. In 356 oxide cells both constants were a median 2% above those of a method in VASP, whose static constant erred by about 25% against measured oxides. That one was 1.6 to 1.8 times too high for five of nine films with much La or Zr, and only 0.4 to 0.6 of the four highest measured constants, those of Nb₂O₅, SrTa₂O₆, LaLuO₃ and a bismuth borate.", "electronic_dielectric_constant": 2.89, "static_dielectric_constant": 6.57, "mean_born_charges_e": {"Ba": 2.65, "N": -2.14, "O": -1.81, "Si": 3.15}}, "run_times": ["r²SCAN+rVV10 relaxation, perturbation theory with a field and Allen–Feldman sums in our DFT code (104 atoms): 482 s on 16 vCPUs (AMD EPYC)."]}